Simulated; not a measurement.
{"formula": "Ag9ZnIn2", "space_group": "P4/mmm", "property": "plasma frequency and Fermi velocity", "method": {"name": "r²SCAN", "program": "The DFT code and BoltzTraP2 26.3.1", "known_error": "In our tests on 28 metals, its plasma frequencies missed the measured ones by 13% in the median and were mostly too high, most of all in the magnets Fe and FeSn, at 1.7 and 2.6 times the measured."}, "notes": ["BoltzTraP2 interpolated the bands from 4224 irreducible k-points. The sums over the Fermi surface are at 300 K, without spin–orbit coupling. The plasma frequency is Drude's, unscreened. All electrons are taken to have one mean free path λ, which isn't calculated. Correlations that make electrons heavier are left out."], "values": {"plasma_frequency_eV": 7.44, "rms_fermi_velocity_1e5_m_per_s": 11.6, "resistivity_times_mean_free_path_1e-16_ohm_m2": 10.8, "lowest_plasma_frequency_eV": 6.65, "highest_plasma_frequency_eV": 7.81, "resistivity_times_mean_free_path_along_best_axis_1e-16_ohm_m2": 10.0, "resistivity_times_mean_free_path_along_worst_axis_1e-16_ohm_m2": 12.9}, "structure": {"cell": {"a": 4.171, "c": 12.234}, "sites": [["Ag", "1a", 0, 0, 0], ["Ag", "2e", 0, 0.5, 0.5], ["Ag", "2g", 0, 0, 0.3277], ["Ag", "4i", 0, 0.5, 0.1569], ["Zn", "1c", 0.5, 0.5, 0], ["In", "2h", 0.5, 0.5, 0.3289]], "relaxed_in": "r²SCAN", "starting_structure": "a calculated one from the Alexandria database"}, "ground_state": {"method": "r²SCAN", "program": "dft", "energy_above_hull_meV_per_atom": 17, "magnetic_order": "none"}, "notes_on_the_results": {"notes": ["The plasma frequency is 7.81 eV in the ab plane and 6.65 along c, with a root mean square of 7.44. On their own k-mesh, these sums have 0.28 states per eV and atom at the Fermi level.", "The resistivity times λ is 10.0 × 10⁻¹⁶ Ω m² in the ab plane and 12.9 along c, with a harmonic mean of 10.8."]}, "run_times": {"this_property": ["r²SCAN single point with band energies (12 atoms, 196 k-points, bands at 50 k-points): 23 s on 4 vCPUs (Intel Xeon).", "r²SCAN single point with band energies, 17 runs (12 atoms, 196 k-points): from 10 s (bands at 105 k-points) to 33 s (bands at 704 k-points) on 16 vCPUs (AMD EPYC), summing to 6.3 min.", "BoltzTraP2, band interpolation and Boltzmann transport, 5 runs (12 atoms, 8 bands): from 16 s (50 irreducible k-points) to 30 s (1,598 irreducible k-points) on 4 vCPUs (Intel Xeon), summing to 99 s.", "BoltzTraP2, band interpolation and Boltzmann transport (12 atoms, 8 bands, 4,224 irreducible k-points): 1.9 min on 32 vCPUs (AMD EPYC).", "Together these used 2.8 vCPU-hours."]}}